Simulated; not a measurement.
{"formula": "KSc2F7", "space_group": "Cmmm", "property": "band gap", "method": {"name": "HSE06, without phonons or spin–orbit coupling, but for the values that name the coupling", "program": "dft"}, "notes": ["Coordinates of k are in the reciprocal axes of the conventional cell."], "structure": {"cell": {"a": 6.525, "b": 10.59, "c": 4.043}, "sites": [["K", "2a", 0, 0, 0], ["Sc", "4j", 0, 0.3068, 0.5], ["F", "2c", 0.5, 0, 0.5], ["F", "4i", 0, 0.2968, 0], ["F", "8q", 0.1893, 0.1444, 0.5]], "relaxed_in": "r²SCAN", "starting_structure": "a calculated one from the Materials Project"}, "values": {"band_gap_eV": 8.34, "gap_type": "indirect", "valence_top_at": "Γ", "conduction_bottom_at": "zone-boundary point k = (0, 1, 0)", "least_direct_gap_eV": 8.39, "least_direct_gap_at": "zone-boundary point k = (0, 1, 0)", "band_gap_with_spin_orbit_eV": 8.34}, "ground_state": {"method": "r²SCAN", "program": "dft", "energy_above_hull_meV_per_atom": 0, "band_gap_eV": 6.55, "magnetic_order": "none"}, "notes_on_the_results": {"notes": ["Spin–orbit coupling doesn't change the gap in r²SCAN on this structure, and so is taken not to change HSE06's."], "on_the_method": {"known_error": "In our tests on 19 halides to which it gave over 6 eV, HSE06 was 2 eV narrower than the measured gap on average."}}, "run_times": {"this_property": ["HSE06 single point with band energies (10 atoms, 45 k-points, bands at 5 k-points): 10 s on 16 vCPUs (AMD EPYC).", "r²SCAN+SOC single point with band energies (10 atoms, 72 k-points, with a search for the band edges over many further k-points): 7 s on 16 vCPUs (AMD EPYC).", "Together these used 4.5 vCPU-minutes.", "Of these, the runs added for a study of the band edges with spin–orbit coupling (methods run: r²SCAN+SOC) used 1.9 vCPU-minutes.", "A calculation may also rest on runs that weren't added for it."]}}